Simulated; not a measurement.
{"formula": "Sr5P2", "space_group": "C2/c", "property": "Bader charges", "method": {"name": "r²SCAN+rVV10, with Bader's analysis of the density", "program": "our DFT code", "known_error": "In our tests on over 100 crystals, our DFT code's and VASP's mean charges of an element differed by 0.01 e in the median, and by about 0.3 e at most, in perchlorates, where our DFT code's match a calculation with all the electrons."}, "notes": ["Sites are numbered by element in the order of the structure's list, and are given only where an element's atoms differ by 0.05 e or more.", "A Bader charge is not an oxidation state: in a salt it's usually smaller, and in an alloy it also counts how the atoms share the space.", "Our own script averages the atoms' charges, and gives any maximum of the density on a bond between two like atoms of a non-metal or metalloid to those atoms.", "Electrons between the atoms, as in an electride, count as an atom's unless the density has a maximum there."], "caution": "The crystal's structure or ground state is in some doubt; see the notes after the results.", "structure": {"cell": {"a": 17.216, "b": 7.147, "c": 8.043, "beta": 96.35}, "sites": [["Sr", "4e", 0, 0.0814, 0.25], ["Sr", "8f", 0.0906, 0.4101, 0.9156], ["Sr", "8f", 0.2143, 0.0728, 0.3239], ["P", "8f", 0.1073, 0.191, 0.5891]], "relaxed_in": "r²SCAN+rVV10", "starting_structure": "a calculated one from the Alexandria database"}, "values": {"mean_charges_e": {"Sr": 0.93, "P": -2.17}, "charges_of_unlike_sites_e": {"Sr1": null, "Sr2": null, "Sr3": null}, "mean_basin_volumes_Å3": {"Sr": 30.2, "P": 44.6}, "electrons_outside_the_atoms_per_formula_unit": null}, "ground_state": {"method": "r²SCAN+rVV10", "program": "our DFT code", "energy_above_hull_meV_per_atom": null, "magnetic_order": "ferrimagnetic"}, "notes_on_the_results": {"notes": ["The density has maxima away from the nuclei, whose electrons belong to no atom.", "Some maxima of the density away from the nuclei are so faint that a small change of the density could remove them, so we give no value for the electrons outside the atoms or the charges of Sr's sites. Summed over a formula unit's atoms, the charges equal the number of those electrons, so the mean charges share that doubt.", "The basins leave out 2% of the cell, where the density is under 0.001 electrons per bohr³ or belongs to no atom.", "The remaining notes are on the crystal's structure and ground state.", "Each spin is spread over several atoms or lies between them. The spin density's absolute value adds up to 2.17 μB per formula unit, and the moments within atomic spheres, without their signs, to 0.14. The state that counts as parallel spins has a net moment of 1.94 μB per formula unit, though part of that state's own spin density is opposed, so that its absolute value adds up to 2.58. DFT often gives a metal weak moments that the real one lacks, so this one's may not be real.", "The ground state's bands, in r²SCAN+rVV10, touch or overlap only slightly, and that functional can close a real gap."]}, "run_times": {"this_property": ["Our DFT code, r²SCAN+rVV10 single point with Bader charges, with its SCF unconverged (14 atoms, 192 k-points, spin-polarised): 14 min on 4 vCPUs (Intel Xeon).", "Our DFT code, r²SCAN+rVV10 single point with Bader charges (14 atoms, 192 k-points, spin-polarised): 5.3 min on 16 vCPUs (Intel Xeon).", "Together these used 2.4 vCPU-hours."]}}